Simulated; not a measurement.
{"formula": "Sc3InS6", "space_group": "R3", "property": "spin–orbit splittings at the band edges", "method": {"name": "r²SCAN with spin–orbit coupling", "program": "dft", "known_error": "In our tests on 11 semiconductors with no atom heavier than tellurium, r²SCAN's split-off energies were typically 5% under the measured ones (in Carrier and Wei, arXiv:cond-mat/0403409), while its gaps are usually too narrow, and its spin splittings have had only one test against measurement (Sakano et al., arXiv:1205.3005)."}, "notes": ["The bands, and so the gap, were made self-consistent with spin–orbit coupling, with no atom moved.", "Coordinates of k are in the reciprocal axes of the conventional cell.", "The remaining notes are on the crystal's structure and ground state.", "The gap in r²SCAN is typically 20 to 30% too narrow, by our tests."], "structure": {"cell": {"a": 6.495, "c": 17.626}, "sites": [["Sc", "3a", 0, 0, 0], ["Sc", "3a", 0, 0, 0.1958], ["Sc", "3a", 0, 0, 0.5049], ["In", "3a", 0, 0, 0.7017], ["S", "9b", 0.0015, 0.69, 0.5972], ["S", "9b", 0.0107, 0.3102, 0.0975]], "relaxed_in": "r²SCAN", "starting_structure": "a calculated one from the Alexandria database"}, "values": {"r²SCAN_gap_without_the_coupling_eV": 1.79, "r²SCAN_gap_with_the_coupling_eV": 1.77, "valence_top_at": "Γ", "conduction_bottom_at": "zone-boundary point k = (0, 0.5, 1)", "valence_split_off_energy_eV": 0.094, "valence_spin_splitting_meV": 0, "valence_spin_splitting_coefficient_α_eV_Å": 0.07, "conduction_spin_splitting_meV": 0, "conduction_spin_splitting_coefficient_α_eV_Å": "under 0.05"}, "ground_state": {"method": "r²SCAN", "program": "dft", "energy_above_hull_meV_per_atom": 45, "magnetic_order": "none"}, "notes_on_the_results": {"notes": ["Without the coupling, the valence edge at Γ has three levels within 72 meV. With it, the second pair of levels there lies 59 meV lower than the first, and the third 137 meV lower. That fits one threefold level which the crystal field has split, with a split-off energy of 94 meV, though the levels' orbitals weren't examined.", "Without the coupling, the conduction edge isn't a threefold level that lies clear of the other bands, so it gets no split-off energy.", "Spins at the valence edge: the band's two branches lie within 1 meV of each other. Near Γ they part by 2αk, with a linear coefficient α of 0.07 eV Å across [0 0 1] and next to nothing along it. The spins point towards the point or away from it, in a radial pattern, one way where k lies along [0 0 1] and the other way where it lies across that. Their component along any one axis makes up at most 49% of their squared length, with each direction of k weighted by its splitting squared. By the same measure, Rashba's pattern makes up 6%.", "Spins at the conduction edge: the band's two branches lie within 1 meV of each other. Near the zone-boundary point k = (0, 0.5, 1) they have no splitting that is linear in k, or one with a coefficient under 0.05 eV Å."]}, "run_times": {"this_property": ["r²SCAN+SOC single point with band energies (10 atoms, 50 k-points, with a search for the band edges over many further k-points): 20 s on 16 vCPUs (AMD EPYC)."]}}